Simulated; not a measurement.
{"formula": "NbIr8", "space_group": "I4/mmm", "property": "Mössbauer parameters", "of": {"nucleus": "193Ir"}, "method": {"name": "r²SCAN", "program": "dft", "known_error": "These runs use's own PAW data, which differ from the ground state's."}, "notes": ["Spin–orbit coupling is left out, which can move the gradients at and beside Ir. In our tests it moved some heavy elements' by next to nothing, and Bi's in Bi₂Se₃ by over half.", "The line was fitted to shifts from −2.26 to +0.26 mm/s, so one outside that range may be further off."], "caution": "Some of these results are doubtful; see the notes after them.", "structure": {"cell": {"a": 8.215, "c": 3.872}, "sites": [["Nb", "2a", 0, 0, 0], ["Ir", "8h", 0.335, 0.335, 0], ["Ir", "8i", 0.3328, 0, 0]], "relaxed_in": "r²SCAN", "starting_structure": "a calculated one from the Open Quantum Materials Database"}, "values": {"sites": {"Ir1": {"isomer_shift_mm_per_s": 0.3, "quadrupole_splitting_mm_per_s": 0.37, "Vzz_1e21_V_per_m2": 2.34, "asymmetry": 0.37, "Vzz_axis": "at right angles to c"}, "Ir2": {"isomer_shift_mm_per_s": 0.18, "quadrupole_splitting_mm_per_s": 0.4, "Vzz_1e21_V_per_m2": 2.38, "asymmetry": 0.69, "Vzz_axis": "at right angles to c (towards a neighbouring Ir)"}}, "mean_isomer_shift_mm_per_s": 0.24}, "ground_state": {"method": "r²SCAN", "program": "dft", "energy_above_hull_meV_per_atom": 53, "magnetic_order": "none"}, "notes_on_the_results": {"notes": ["The parameters are for atoms at rest. Velocities are for the γ ray of 73 keV. The splitting has the sign of eQVzz, for the ground level's tabulated quadrupole moment Q of +751 mb (Stone, IAEA, INDC(NDS)-0833, 2021). A site's number counts its element's sites in the structure's order.", "At Ir1, a coarser mesh of k-points changes the quadrupole splitting by 0.02 mm/s.", "At Ir2, a coarser mesh of k-points changes the quadrupole splitting by 0.03 mm/s.", "By Löwdin's projections in the DFT code, Ir1's d orbitals hold 7.87 electrons, and dxy + dx²−y² − (dxz + dyz)/2 − dz² is −0.01, with z along the axis of Vzz; Ir2's d orbitals hold 7.88 electrons, and dxy + dx²−y² − (dxz + dyz)/2 − dz² is +0.04, with z along the axis of Vzz. These counts move charge from anions to cations, so they compare only between sites with like neighbours, and to about 0.03 electron. A positive imbalance makes Vzz more positive, but uneven p orbitals, which aren't counted, often outweigh it.", "The isomer shift is against Ir metal, from the density at the nucleus by a straight line that is fitted to the measured shifts of 7 sites. So few sites make the known error itself unsure, and five of them are complex ions, which we calculated in salts of our own choice."]}, "run_times": {"this_property": ["r²SCAN single point with electric field gradients (9 atoms, 3,000 k-points): 2.8 min on 4 vCPUs (Intel Xeon).", "r²SCAN single point with electric field gradients on a coarser k-mesh as a check (9 atoms, 1,536 k-points): 85 s on 4 vCPUs (Intel Xeon).", "r²SCAN single point (9 atoms, 648 k-points): 25 s on 4 vCPUs (AMD EPYC).", "Together these used 19 vCPU-minutes."]}}